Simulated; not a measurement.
{"formula": "La2O3", "space_group": "Ia-3", "property": "lattice thermal conductivity", "of": {"temperature_K": 300}, "method": {"name": "the phonons' Boltzmann equation with three-phonon, four-phonon and isotope scattering, and wave-like tunnelling between branches, on forces from r²SCAN", "program": "The DFT code, phono3py 4.13 and FourPhonon 1.3, with our own scripts for the force constants", "known_error": "In our test of r²SCAN near 300 K on 44 crystals that are bonded in three dimensions, it lay typically 13% above single crystals' measured values and 50% above polycrystals', and one in ten was off by a factor of 2."}, "notes": ["The conductivity is a mean over directions, for the perfect lattice as it is at 0 K, whether or not that survives to this temperature.", "The force constants were fitted to the forces in 36 randomly displaced supercells, with Born charges found by perturbation theory with r²SCAN.", "The strongest bonds set the cubic forces' share, which says little of a loosely held atom.", "The carriers' medians are weighted by the heat that each mode carries, and that of the free path needn't be the product of the other two. These medians follow whichever modes still carry the heat, so more scattering can raise them.", "Branches are counted from the lowest at each wavevector.", "The phonons' mesh has 125 wavevectors, and a listed mode's share of the heat is that of all its equivalent wavevectors together. The modes nearest Γ also stand for the longer waves that the mesh misses, so their shares, and those of the lowest frequencies, depend on the mesh.", "Tunnelling between branches is in the conductivity, and is left out of the shares of the heat and of the medians. Tunnelling isn't calculated again for any figure in grains, with one isotope or without four-phonon scattering.", "The grains' walls are taken to scatter every phonon.", "Wavevectors q are in the reciprocal axes of the conventional cell.", "The remaining notes are on the crystal's structure and ground state.", "The gap in r²SCAN is typically 20 to 30% too narrow, by our tests."], "structure": {"cell": {"a": 11.38}, "sites": [["La", "8a", 0, 0, 0], ["La", "24d", 0.2789, 0, 0.25], ["O", "48e", 0.102, 0.1392, 0.6285]], "relaxed_in": "r²SCAN", "starting_structure": "a calculated one from the Materials Project"}, "values": {"conductivity_W_per_m_K": 6.5, "isotopically_pure_conductivity_W_per_m_K": 6.5, "conductivity_in_100_nm_grains_W_per_m_K": 3.6, "lattice_thermal_diffusivity_mm2_per_s": 3.3, "isochoric_heat_capacity_MJ_per_m3_K": 1.95, "heat_carriers": {"median_free_path_nm": 98, "median_speed_km_per_s": 2.5, "median_lifetime_ps": 29, "percent_of_heat_capacity_that_carries_half_the_heat": 0.6}, "frequency_below_which_heat_is_carried_cm-1": {"50%": 42, "90%": 103}, "percent_of_heat_by_frequency_cm-1": {"0 to 40": 43, "40 to 60": 26, "60 to 80": 16, "80 to 100": 4, "100 to 120": 5, "120 to 140": 2, "over 140": 5}, "percent_of_heat_by_branch": {"1": 30, "2": 24, "3": 22, "4": 1, "5": 2, "6": 3, "7 to 120": 18}, "modes_that_carry_the_most_heat": [{"branch": 3, "at": "q = (1/5, 1/5, 0)", "equivalent_wavevectors": 12, "frequency_cm-1": 45, "speed_km_per_s": 5.2, "lifetime_ps": 31, "percent_of_heat": 14.2}, {"branch": 1, "at": "q = (1/5, 1/5, 0)", "equivalent_wavevectors": 12, "frequency_cm-1": 20, "speed_km_per_s": 2.4, "lifetime_ps": 150, "percent_of_heat": 14.1}, {"branch": 2, "at": "q = (1/5, 1/5, 0)", "equivalent_wavevectors": 12, "frequency_cm-1": 24, "speed_km_per_s": 2.9, "lifetime_ps": 72, "percent_of_heat": 10.3}, {"branch": 1, "at": "q = (2/5, 1/5, 1/5)", "equivalent_wavevectors": 24, "frequency_cm-1": 37, "speed_km_per_s": 2.6, "lifetime_ps": 41, "percent_of_heat": 6.7}, {"branch": 2, "at": "q = (2/5, 1/5, 1/5)", "equivalent_wavevectors": 24, "frequency_cm-1": 38, "speed_km_per_s": 2.5, "lifetime_ps": 34, "percent_of_heat": 5.2}, {"branch": 3, "at": "q = (2/5, 0, 0)", "equivalent_wavevectors": 6, "frequency_cm-1": 61, "speed_km_per_s": 5.0, "lifetime_ps": 26, "percent_of_heat": 4.7}, {"branch": 2, "at": "q = (2/5, 0, 0)", "equivalent_wavevectors": 6, "frequency_cm-1": 33, "speed_km_per_s": 2.8, "lifetime_ps": 41, "percent_of_heat": 2.2}, {"branch": 1, "at": "q = (2/5, 0, 0)", "equivalent_wavevectors": 6, "frequency_cm-1": 33, "speed_km_per_s": 2.8, "lifetime_ps": 41, "percent_of_heat": 2.2}], "heat_capacity_weighted_anharmonic_linewidth_percent_of_frequency": 2.3, "cubic_forces_at_classical_thermal_displacements_percent_of_harmonic": 15, "four_phonon_percent_of_heat_carrying_phonons_scattering": 3, "tunnelling_percent_of_conductivity": 11}, "ground_state": {"method": "r²SCAN", "program": "dft", "energy_above_hull_meV_per_atom": 0, "magnetic_order": "none"}, "notes_on_the_results": {"notes": ["The conductivity would be 3% higher without four-phonon scattering, and 1% higher in the relaxation-time approximation.", "Our own correction for the longest sound waves, which phono3py's mesh samples poorly, gives 18% of the conductivity.", "A separate calculation of its harmonic spectrum, by frozen waves, found no imaginary mode at its own wavevectors."]}, "run_times": {"this_property": ["Drawing of randomly displaced supercells: 3 s on 4 vCPUs (AMD EPYC).", "r²SCAN single point, 40 runs: from 32 s (120 atoms, 2 k-points) to 4.8 min (200 atoms, 4 k-points) on 16 vCPUs, summing to 71 min.", "r²SCAN DFPT permittivity and Born charges with their ground state (40 atoms, 3×3×3 k-mesh): 2.2 min on 16 vCPUs (AMD EPYC).", "phono3py and FourPhonon, phonon Boltzmann transport with three-phonon scattering and randomly sampled four-phonon processes, after a fit of force constants to given forces (40 atoms, 125 three-phonon q-points): 3.9 min on 16 vCPUs (AMD EPYC).", "Together these used 20 vCPU-hours."]}}